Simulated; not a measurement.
{"formula": "Al2Si2O5(OH)4", "space_group": "Cc", "property": "orbital make-up of the electronic states", "method": {"name": "r²SCAN+rVV10, with Löwdin's projections of the states", "program": "our DFT code", "known_error": "In our tests on 61 crystals, our DFT code and VASP agreed within 0.05 eV on a centre and 1 point on a share nine times in ten, but another choice of orbitals often changes a share by 10 to 60% of itself, and typically moves a centre by 0.1 eV, or by 0.3 for an early metal's d and 0.7 for a metal's p."}, "notes": ["Our DFT code projects the states on free atoms' orbitals, made orthogonal by Löwdin's method, and our own script averages over energy, so counts and shares are approximate.", "A shell's centre is the mean energy of the middle 80% of its filled states, over all its element's atoms, and its marks are the means around their 10% and 90% points. Its count includes its share of the bonds, so a formally empty shell has one too.", "What a shell has below the lowest energy that is counted, as in the 2s bands of N, O and F, is left out, so its count can be short.", "Energies are from the valence-band top, and states are counted down to −12 eV. A shell may have gaps between its marks, so its centre is a mean and needn't be a level. Weight in a distant band can pull a mark far out, and the centre too.", "The shares of the highest filled and the lowest empty state are means over any states that are degenerate with them. Those within 0.3 eV can differ, since a flatter band nearby can outweigh that state.", "The remaining notes are on the crystal's structure and ground state.", "The gap in r²SCAN+rVV10 is typically 20 to 30% too narrow, by our tests."], "caution": "Some of these results are doubtful; see the notes after them.", "values": {"filled_shells": {"Al 3p": {"electrons_per_atom": 0.7, "centre_eV": -3.75, "lower_mark_eV": -6.4, "upper_mark_eV": -1.6}, "H 1s": {"electrons_per_atom": 0.3, "centre_eV": -5.49, "lower_mark_eV": -6.8, "upper_mark_eV": -3.1}, "Si 3p": {"electrons_per_atom": 0.9, "centre_eV": -5.04, "lower_mark_eV": -7.2, "upper_mark_eV": -2.5}, "O 2p": {"electrons_per_atom": 5.1, "centre_eV": -2.92, "lower_mark_eV": -6.5, "upper_mark_eV": -0.5}}, "shares_within_0.3_eV_of_the_valence_band_top_percent": {"O 2p": 98, "Al 3p": 1, "the rest": 2}, "shares_within_0.3_eV_of_the_conduction_band_bottom_percent": {"H 1s": 26, "O 2p": 4, "Al 3p": 2, "Si 3p": 2, "the rest": 65}, "shares_of_the_highest_filled_state_percent": {"O 2p": 98, "the rest": 2}, "shares_of_the_lowest_empty_state_percent": {"H 1s": 28, "O 2p": 2, "Si 3p": 1, "the rest": 69}}, "structure": {"cell": {"a": 8.837, "b": 5.125, "c": 14.429, "beta": 98.96}, "sites": [["Al", "4a", 0, 0.0771, 0], ["Al", "4a", 0.1638, 0.4172, 0.5001], ["H", "4a", 0.0525, 0.4032, 0.1331], ["H", "4a", 0.2616, 0.0188, 0.5859], ["H", "4a", 0.3701, 0.4247, 0.1318], ["H", "4a", 0.4054, 0.1765, 0.9193], ["Si", "4a", 0.1009, 0.2414, 0.8079], ["Si", "4a", 0.2717, 0.2716, 0.3091], ["O", "4a", 0.0014, 0.2311, 0.4253], ["O", "4a", 0.0345, 0.3928, 0.0655], ["O", "4a", 0.1171, 0.2704, 0.9202], ["O", "4a", 0.1484, 0.5135, 0.7617], ["O", "4a", 0.1648, 0.1049, 0.5673], ["O", "4a", 0.21, -0.0153, 0.278], ["O", "4a", 0.3097, 0.3055, 0.4211], ["O", "4a", 0.3483, 0.4545, 0.0651], ["O", "4a", 0.4247, 0.3168, 0.261]], "relaxed_in": "r²SCAN+rVV10", "starting_structure": "a measured one from the Crystallography Open Database"}, "ground_state": {"method": "r²SCAN+rVV10", "program": "our DFT code", "energy_above_hull_meV_per_atom": 9, "magnetic_order": "none"}, "notes_on_the_results": {"notes": ["The rest of the states lies in shells that aren't named, such as most elements' outer s, or in no orbital, as between the atoms. At the conduction-band bottom it is so large that the named shells are a poor description."]}, "run_times": {"this_property": ["Our DFT code, r²SCAN+rVV10 single point with density of states (34 atoms, 108 k-points, 676-point k-mesh for the density of states): 2.2 min on 16 vCPUs (Intel Xeon)."]}}